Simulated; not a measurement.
{"formula": "NaGeWO5", "space_group": "C2/c", "property": "effective masses", "method": {"name": "r²SCAN+U without spin–orbit coupling or phonons, as the bare bands' conductivity masses, averaged over each edge's carriers at 300 K", "program": "The DFT code and BoltzTraP2 26.3.1"}, "notes": ["A carrier's mass is the harmonic mean over directions.", "The distance to the next band is the least at one k-point, among the states within 0.1 eV of the edge.", "Spin–orbit coupling on its heavy atoms can change the masses markedly.", "The moments are held in their order, which a real crystal may have lost at 300 K. Another order, even of nearly the same energy, can halve or double a heavy mass.", "These masses can depend strongly on the U, and with the same U two codes differed by a quarter in one of our tests. Real carriers in such a crystal may hop as small polarons, which are left out.", "The remaining notes are on the crystal's structure and ground state.", "The gap in r²SCAN+U may be too narrow, but a U on Mo or W can also open a gap in a crystal that is really a metal.", "The magnetic orders were compared without spin–orbit coupling, which is strong on W, and can change which is lowest.", "r²SCAN+U can choose the wrong magnetic order, or give one to a crystal that really has none.", "A U can give moments to a compound with one d electron that really has none, as it does the metal SrVO₃, and VO₂, whose ions really pair."], "caution": "Some of these results are doubtful; see the notes after them.", "structure": {"cell": {"a": 6.788, "b": 8.934, "c": 7.372, "beta": 114.51}, "sites": [["Na", "4e", 0, 0.3265, 0.25], ["Ge", "4e", 0, 0.6861, 0.25], ["W", "4a", 0, 0, 0], ["O", "4e", 0, 0.0603, 0.25], ["O", "8f", 0.1009, 0.2058, 0.6089], ["O", "8f", 0.196, 0.4379, 0.9065]], "relaxed_in": "r²SCAN+U (U = 3 eV on W)", "starting_structure": "a calculated one from the Alexandria database"}, "values": {"electron_mass_mₑ": 2.2, "electron_masses_by_direction_mₑ": {"at 3° from c": 0.98, "along b": 5.2, "at 3° from the normal to the bc plane": 5.9}, "electron_density_of_states_mass_mₑ": 3.1, "effective_density_of_conduction_states_at_300_K_per_cm3": 1.4e+20, "distance_to_the_next_conduction_band_of_its_spin_eV": 0.0, "hole_mass_mₑ": 3.2, "hole_masses_by_direction_mₑ": {"at 4° from c": 1.5, "at 4° from the normal to the bc plane": 5.8, "along b": 13}, "hole_density_of_states_mass_mₑ": 6.5, "effective_density_of_valence_states_at_300_K_per_cm3": 4.2e+20, "distance_to_the_next_valence_band_of_its_spin_eV": 0.0}, "ground_state": {"method": "r²SCAN+U", "program": "dft", "energy_above_hull_meV_per_atom": 14, "magnetic_order": "antiferromagnetic"}, "notes_on_the_results": {"notes": ["The magnetic cell is twice as large as the crystal's primitive cell. That folds the bands, so the next band can be the same one, brought from another wavevector."], "on_the_method": {"known_error": "We have no test on magnets or on bands as narrow as its holes', whose masses depend strongly on the functional and the U, and whose real carriers often hop as small polarons."}}, "run_times": {"this_property": ["r²SCAN+U single point with band energies, 6 runs (32 atoms, 120 k-points, spin-polarised): from 29 s (bands at 1 k-point) to 1.8 min (bands at 320 k-points) on 16 vCPUs (AMD EPYC), summing to 6.8 min.", "BoltzTraP2, band interpolation and Boltzmann transport (32 atoms, 8 bands, 554 irreducible k-points): 5 s on 4 vCPUs (Intel Xeon).", "Together these used 1.8 vCPU-hours."]}}